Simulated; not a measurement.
{"material": "amorphous Al₂Si₂O₇ on 4H-SiC", "family": "amorphous insulators on GaN and silicon carbide", "design": {"channel": "4H-SiC", "host": "Al", "guest": "Si", "share": 0.5, "nitrogen": 0}, "what": "one periodic stack of amorphous Al₂Si₂O₇ and 4H-SiC(0001), with two interfaces", "formula": "Al20C120H24O82Si140", "method": "Quenched from the melt with the learned potential PET-MAD, and partly relaxed in r²SCAN with the channel's inner planes held. The barriers use this stack's line-up, HSE06 edges for the channel, and dielectric-dependent PBE0 edges for the vibrating glass. The channel is two mirrored halves, whose backs are capped with hydrogen and face each other across a gap.", "check_against_measurements": {"summary": "Barriers for holes were compared with 18 photoemission values from three groups, mostly of simple oxides on GaN. A change of insulator within one group's values was 0.63 eV off, against 1.03 eV for predicting no change, but among the metal oxides alone it was hardly better than predicting no change. Barriers for electrons failed the same check (1.6 eV off, no better than no change), and oxynitrides, the interface's own dipole and the other properties are unchecked.", "properties": {"barrier for holes": {"bar": "missed, with an error in a change of 0.63 eV, where 0.5 was allowed and predicting no change gives 1.03", "least_change_taken_as_resolved": "0.65 eV"}}, "failed": {"barrier for electrons": "an error in a change of 1.63 eV, against a bar of 0.50 and 1.60 for predicting no change"}}, "known_limit": "Against 12 measured cases on GaN and SiC, ten of this method's conduction edges were within about 0.8 eV, as often high as low. MgO's was about 3 eV too low, and that of an oxide of Al and Ti 1.5 eV too high. So a change in the barrier for electrons between insulators was no better than predicting none.", "caveats": ["By our own rule, a cell is partly crystallised if its cations' strongest Bragg peak is over half a perfect crystal's. Glassy ones have 0.15 to 0.4 of it, and some lie between.", "The hybrid's gaps of these glasses can miss those of real films by about 2 eV either way. Silica's is 9.9 eV against a measured 8.9 (Afanas'ev and Stesmans, 2000), and MgO's barriers on GaN are 2.3 eV for holes and 0.1 for electrons, against a measured 1.2 and 2.8 (Supardan and colleagues, 2019)."], "against_photoemission": "This very pair wasn't compared. In the check's Al₂O₃ on 4H-SiC, the insulator's conduction edge over the channel's valence edge is 0.82 eV below one group's measured value, and the barrier for holes is 0.71 eV above one group's measured value. In the check's Al₂Hf₂O₇ on 4H-SiC, the insulator's conduction edge over the channel's valence edge is 0.24 eV below one group's measured value, and the barrier for holes is 1.01 eV above one group's measured value. In the check's SiO₂ on 4H-SiC, the insulator's conduction edge over the channel's valence edge is 0.13 eV above one group's measured value, and the barrier for holes is 0.88 eV above one group's measured value. This design may miss by another amount.", "quench_ps": 13.8, "partly_crystallised": false, "strongest_bragg_peak_of_the_cations": 0.267, "barriers_ev": {"electrons": 1.49, "holes": 3.928}, "r2scan_gap_at_one_k_point_ev": 2.853, "largest_force_left_ev_angstrom": 0.108, "structure_from_learned_potential": {"lattice_angstrom": [[9.228, 5.328, 0.0], [-9.228, 5.328, 0.0], [0.0, 0.0, 44.432]], "sites_fractional": [["Si", 0.0034, 0.5081, 0.6184], ["Si", 0.1718, 0.8408, 0.617], ["Si", 0.0045, 0.0014, 0.6159], ["Si", 0.1678, 0.3402, 0.6163], ["Si", 0.3435, 0.6735, 0.6181], ["Si", 0.3387, 0.1743, 0.6164], ["Si", 0.502, 0.503, 0.6156], ["Si", 0.6753, 0.8421, 0.6174], ["Si", 0.5038, 0.0082, 0.6179], ["Si", 0.6681, 0.3372, 0.6156], ["Si", 0.8367, 0.6659, 0.6183], ["Si", 0.8384, 0.1687, 0.6164], ["C", 0.1732, 0.6718, 0.6044], ["C", 0.3378, 0.0064, 0.6028], ["C", 0.1702, 0.1715, 0.603], ["C", 0.3373, 0.5057, 0.6024], ["C", 0.5066, 0.8411, 0.6036], ["C", 0.5031, 0.3376, 0.6009], ["C", 0.6715, 0.6716, 0.6043], ["C", 0.8391, 0.0039, 0.6017], ["C", 0.6707, 0.1706, 0.6031], ["C", 0.8363, 0.5027, 0.6028], ["C", 0.0011, 0.8323, 0.6025], ["C", 0.0002, 0.3396, 0.603], ["Si", 0.1678, 0.6672, 0.5609], ["Si", 0.3341, 0.0011, 0.5603], ["Si", 0.1673, 0.1675, 0.5603], ["Si", 0.3339, 0.5011, 0.5601], ["Si", 0.501, 0.8348, 0.5606], ["Si", 0.5001, 0.3337, 0.5594], ["Si", 0.668, 0.6678, 0.5607], ["Si", 0.8341, 0.0004, 0.5598], ["Si", 0.6671, 0.1671, 0.5603], ["Si", 0.834, 0.5006, 0.5602], ["Si", 0.9996, 0.8325, 0.5602], ["Si", 0.9995, 0.3346, 0.5604], ["C", 0.1667, 0.5, 0.5461], ["C", 0.3333, 0.8333, 0.5461], ["C", 0.1667, 1.0, 0.5461], ["C", 0.3333, 0.3333, 0.5461], ["C", 0.5, 0.6667, 0.5461], ["C", 0.5, 0.1667, 0.5461], ["C", 0.6667, 0.5, 0.5461], ["C", 0.8333, 0.8333, 0.5461], ["C", 0.6667, 1.0, 0.5461], ["C", 0.8333, 0.3333, 0.5461], ["C", 0.0, 0.6667, 0.5461], ["C", 0.0, 0.1667, 0.5461], ["Si", 0.1667, 0.5, 0.5034], ["Si", 0.3333, 0.8333, 0.5034], ["Si", 0.1667, 1.0, 0.5034], ["Si", 0.3333, 0.3333, 0.5034], ["Si", 0.5, 0.6667, 0.5034], ["Si", 0.5, 0.1667, 0.5034], ["Si", 0.6667, 0.5, 0.5034], ["Si", 0.8333, 0.8333, 0.5034], ["Si", 0.6667, 1.0, 0.5034], ["Si", 0.8333, 0.3333, 0.5034], ["Si", 0.0, 0.6667, 0.5034], ["Si", 0.0, 0.1667, 0.5034], ["C", 0.1667, 0.6667, 0.4892], ["C", 0.3333, 0.0, 0.4892], ["C", 0.1667, 0.1667, 0.4892], ["C", 0.3333, 0.5, 0.4892], ["C", 0.5, 0.8333, 0.4892], ["C", 0.5, 0.3333, 0.4892], ["C", 0.6667, 0.6667, 0.4892], ["C", 0.8333, 0.0, 0.4892], ["C", 0.6667, 0.1667, 0.4892], ["C", 0.8333, 0.5, 0.4892], ["C", 0.0, 0.8333, 0.4892], ["C", 0.0, 0.3333, 0.4892], ["Si", 0.1667, 0.6667, 0.4468], ["Si", 0.3333, 0.0, 0.4468], ["Si", 0.1667, 0.1667, 0.4468], ["Si", 0.3333, 0.5, 0.4468], ["Si", 0.5, 0.8333, 0.4468], ["Si", 0.5, 0.3333, 0.4468], ["Si", 0.6667, 0.6667, 0.4468], ["Si", 0.8333, 0.0, 0.4468], ["Si", 0.6667, 0.1667, 0.4468], ["Si", 0.8333, 0.5, 0.4468], ["Si", 0.0, 0.8333, 0.4468], ["Si", 0.0, 0.3333, 0.4468], ["C", 1.0, 0.5, 0.4327], ["C", 0.1667, 0.8333, 0.4327], ["C", 0.0, 0.0, 0.4327], ["C", 0.1667, 0.3333, 0.4327], ["C", 0.3333, 0.6667, 0.4327], ["C", 0.3333, 0.1667, 0.4327], ["C", 0.5, 0.5, 0.4327], ["C", 0.6667, 0.8333, 0.4327], ["C", 0.5, 1.0, 0.4327], ["C", 0.6667, 0.3333, 0.4327], ["C", 0.8333, 0.6667, 0.4327], ["C", 0.8333, 0.1667, 0.4327], ["Si", 1.0, 0.5, 0.3901], ["Si", 0.1667, 0.8333, 0.3901], ["Si", 0.0, 0.0, 0.3901], ["Si", 0.1667, 0.3333, 0.3901], ["Si", 0.3333, 0.6667, 0.3901], ["Si", 0.3333, 0.1667, 0.3901], ["Si", 0.5, 0.5, 0.3901], ["Si", 0.6667, 0.8333, 0.3901], ["Si", 0.5, 1.0, 0.3901], ["Si", 0.6667, 0.3333, 0.3901], ["Si", 0.8333, 0.6667, 0.3901], ["Si", 0.8333, 0.1667, 0.3901], ["C", 0.1667, 0.6667, 0.3759], ["C", 0.3333, 0.0, 0.3759], ["C", 0.1667, 0.1667, 0.3759], ["C", 0.3333, 0.5, 0.3759], ["C", 0.5, 0.8333, 0.3759], ["C", 0.5, 0.3333, 0.3759], ["C", 0.6667, 0.6667, 0.3759], ["C", 0.8333, 0.0, 0.3759], ["C", 0.6667, 0.1667, 0.3759], ["C", 0.8333, 0.5, 0.3759], ["C", 0.0, 0.8333, 0.3759], ["C", 0.0, 0.3333, 0.3759], ["H", 0.1667, 0.6667, 0.3518], ["H", 0.3333, 0.0, 0.3518], ["H", 0.1667, 0.1667, 0.3518], ["H", 0.3333, 0.5, 0.3518], ["H", 0.5, 0.8333, 0.3518], ["H", 0.5, 0.3333, 0.3518], ["H", 0.6667, 0.6667, 0.3518], ["H", 0.8333, 0.0, 0.3518], ["H", 0.6667, 0.1667, 0.3518], ["H", 0.8333, 0.5, 0.3518], ["H", 0.0, 0.8333, 0.3518], ["H", 0.0, 0.3333, 0.3518], ["Si", 0.9983, 0.5034, 0.0011], ["Si", 0.1613, 0.8337, 0.0008], ["Si", 0.9965, 0.9987, 0.9995], ["Si", 0.1651, 0.3353, 0.9996], ["Si", 0.3306, 0.671, 0.0014], ["Si", 0.3296, 0.1701, 0.9995], ["Si", 0.4952, 0.5008, 0.9994], ["Si", 0.6606, 0.8377, 0.9983], ["Si", 0.5006, 0.003, 0.9984], ["Si", 0.6606, 0.3347, 0.0005], ["Si", 0.8227, 0.6658, 0.0006], ["Si", 0.8348, 0.1698, 0.9996], ["C", 0.1635, 0.6697, 0.0153], ["C", 0.3309, 0.0012, 0.0123], ["C", 0.1621, 0.1665, 0.0143], ["C", 0.3306, 0.5032, 0.0143], ["C", 0.4971, 0.8367, 0.0143], ["C", 0.4965, 0.335, 0.0148], ["C", 0.6602, 0.6698, 0.0137], ["C", 0.8306, 0.0011, 0.0133], ["C", 0.6664, 0.1693, 0.0134], ["C", 0.8296, 0.5012, 0.0138], ["C", 0.9947, 0.8311, 0.0141], ["C", 0.9988, 0.3365, 0.0138], ["Si", 0.1663, 0.6674, 0.0573], ["Si", 0.3331, 0.0002, 0.056], ["Si", 0.1659, 0.1667, 0.0564], ["Si", 0.3332, 0.5005, 0.0566], ["Si", 0.4999, 0.834, 0.0565], ["Si", 0.4992, 0.3336, 0.0567], ["Si", 0.6651, 0.6674, 0.0563], ["Si", 0.8328, 0.0002, 0.0561], ["Si", 0.6666, 0.1668, 0.0563], ["Si", 0.8326, 0.5002, 0.0567], ["Si", 0.9992, 0.8329, 0.0567], ["Si", 0.9999, 0.3336, 0.0565], ["C", 0.1667, 0.5, 0.0707], ["C", 0.3333, 0.8333, 0.0707], ["C", 0.1667, 1.0, 0.0707], ["C", 0.3333, 0.3333, 0.0707], ["C", 0.5, 0.6667, 0.0707], ["C", 0.5, 0.1667, 0.0707], ["C", 0.6667, 0.5, 0.0707], ["C", 0.8333, 0.8333, 0.0707], ["C", 0.6667, 1.0, 0.0707], ["C", 0.8333, 0.3333, 0.0707], ["C", 0.0, 0.6667, 0.0707], ["C", 0.0, 0.1667, 0.0707], ["Si", 0.1667, 0.5, 0.1133], ["Si", 0.3333, 0.8333, 0.1133], ["Si", 0.1667, 1.0, 0.1133], ["Si", 0.3333, 0.3333, 0.1133], ["Si", 0.5, 0.6667, 0.1133], ["Si", 0.5, 0.1667, 0.1133], ["Si", 0.6667, 0.5, 0.1133], ["Si", 0.8333, 0.8333, 0.1133], ["Si", 0.6667, 1.0, 0.1133], ["Si", 0.8333, 0.3333, 0.1133], ["Si", 0.0, 0.6667, 0.1133], ["Si", 0.0, 0.1667, 0.1133], ["C", 0.1667, 0.6667, 0.1275], ["C", 0.3333, 0.0, 0.1275], ["C", 0.1667, 0.1667, 0.1275], ["C", 0.3333, 0.5, 0.1275], ["C", 0.5, 0.8333, 0.1275], ["C", 0.5, 0.3333, 0.1275], ["C", 0.6667, 0.6667, 0.1275], ["C", 0.8333, 0.0, 0.1275], ["C", 0.6667, 0.1667, 0.1275], ["C", 0.8333, 0.5, 0.1275], ["C", 0.0, 0.8333, 0.1275], ["C", 0.0, 0.3333, 0.1275], ["Si", 0.1667, 0.6667, 0.17], ["Si", 0.3333, 0.0, 0.17], ["Si", 0.1667, 0.1667, 0.17], ["Si", 0.3333, 0.5, 0.17], ["Si", 0.5, 0.8333, 0.17], ["Si", 0.5, 0.3333, 0.17], ["Si", 0.6667, 0.6667, 0.17], ["Si", 0.8333, 0.0, 0.17], ["Si", 0.6667, 0.1667, 0.17], ["Si", 0.8333, 0.5, 0.17], ["Si", 0.0, 0.8333, 0.17], ["Si", 0.0, 0.3333, 0.17], ["C", 1.0, 0.5, 0.1841], ["C", 0.1667, 0.8333, 0.1841], ["C", 0.0, 0.0, 0.1841], ["C", 0.1667, 0.3333, 0.1841], ["C", 0.3333, 0.6667, 0.1841], ["C", 0.3333, 0.1667, 0.1841], ["C", 0.5, 0.5, 0.1841], ["C", 0.6667, 0.8333, 0.1841], ["C", 0.5, 1.0, 0.1841], ["C", 0.6667, 0.3333, 0.1841], ["C", 0.8333, 0.6667, 0.1841], ["C", 0.8333, 0.1667, 0.1841], ["Si", 1.0, 0.5, 0.2267], ["Si", 0.1667, 0.8333, 0.2267], ["Si", 0.0, 0.0, 0.2267], ["Si", 0.1667, 0.3333, 0.2267], ["Si", 0.3333, 0.6667, 0.2267], ["Si", 0.3333, 0.1667, 0.2267], ["Si", 0.5, 0.5, 0.2267], ["Si", 0.6667, 0.8333, 0.2267], ["Si", 0.5, 1.0, 0.2267], ["Si", 0.6667, 0.3333, 0.2267], ["Si", 0.8333, 0.6667, 0.2267], ["Si", 0.8333, 0.1667, 0.2267], ["C", 0.1667, 0.6667, 0.2409], ["C", 0.3333, 0.0, 0.2409], ["C", 0.1667, 0.1667, 0.2409], ["C", 0.3333, 0.5, 0.2409], ["C", 0.5, 0.8333, 0.2409], ["C", 0.5, 0.3333, 0.2409], ["C", 0.6667, 0.6667, 0.2409], ["C", 0.8333, 0.0, 0.2409], ["C", 0.6667, 0.1667, 0.2409], ["C", 0.8333, 0.5, 0.2409], ["C", 0.0, 0.8333, 0.2409], ["C", 0.0, 0.3333, 0.2409], ["H", 0.1667, 0.6667, 0.2649], ["H", 0.3333, 0.0, 0.2649], ["H", 0.1667, 0.1667, 0.2649], ["H", 0.3333, 0.5, 0.2649], ["H", 0.5, 0.8333, 0.2649], ["H", 0.5, 0.3333, 0.2649], ["H", 0.6667, 0.6667, 0.2649], ["H", 0.8333, 0.0, 0.2649], ["H", 0.6667, 0.1667, 0.2649], ["H", 0.8333, 0.5, 0.2649], ["H", 0.0, 0.8333, 0.2649], ["H", 0.0, 0.3333, 0.2649], ["O", 0.9803, 0.2071, 0.8011], ["O", 0.578, 0.7862, 0.7674], ["Al", 0.3081, 0.7286, 0.8878], ["Al", 0.0946, 0.8506, 0.7349], ["O", 0.0132, 0.2936, 0.9087], ["O", 0.0335, 0.9097, 0.7666], ["O", 0.6319, 0.5166, 0.8057], ["O", 0.4348, 0.2605, 0.8211], ["Si", 0.7156, 0.9061, 0.7843], ["Al", 0.2958, 0.4189, 0.873], ["O", 0.532, 0.3711, 0.7013], ["O", 0.9865, 0.3064, 0.7089], ["O", 0.9171, 0.7588, 0.9147], ["O", 0.0071, 0.7506, 0.8227], ["O", 0.4807, 0.4853, 0.8565], ["Si", 0.549, 0.4131, 0.8335], ["O", 0.0187, 0.5263, 0.9641], ["O", 0.6949, 0.8626, 0.6543], ["Si", 0.7114, 0.2621, 0.8442], ["O", 0.636, 0.6901, 0.9154], ["Al", 0.467, 0.0588, 0.8878], ["O", 0.4517, 0.897, 0.9045], ["Al", 0.5716, 0.6671, 0.8783], ["O", 0.3333, 0.0874, 0.8702], ["O", 0.6484, 0.849, 0.962], ["O", 0.8382, 0.15, 0.6529], ["Si", 0.9264, 0.3935, 0.7298], ["O", 0.6903, 0.0195, 0.8026], ["O", 0.2053, 0.2176, 0.8623], ["O", 0.9984, 0.5294, 0.6556], ["O", 0.1322, 0.3899, 0.8543], ["O", 0.6714, 0.3911, 0.8549], ["O", 0.8148, 0.6363, 0.7646], ["Si", 0.5074, 0.3481, 0.6659], ["O", 0.0295, 0.4997, 0.7556], ["Si", 0.6498, 0.5098, 0.769], ["O", 0.1582, 0.3565, 0.6513], ["Si", 0.2148, 0.179, 0.7241], ["Al", 0.739, 0.043, 0.8696], ["O", 0.3284, 0.3228, 0.9075], ["Al", 0.3271, 0.3355, 0.9479], ["O", 0.3739, 0.6864, 0.6543], ["Si", 0.5104, 0.2638, 0.729], ["O", 0.3116, 0.6851, 0.9645], ["O", 0.3633, 0.1993, 0.6535], ["O", 0.6267, 0.3575, 0.755], ["Al", 0.9191, 0.7665, 0.7912], ["O", 0.2055, 0.5622, 0.6995], ["Al", 0.806, 0.854, 0.8466], ["O", 0.7399, 0.0543, 0.9116], ["O", 0.4817, 0.4863, 0.963], ["O", 0.2397, 0.7683, 0.8568], ["Al", 0.5818, 0.9297, 0.9369], ["O", 0.8655, 0.4719, 0.707], ["O", 0.0052, 0.7496, 0.6999], ["Al", 0.0525, 0.8975, 0.9373], ["Al", 0.2825, 0.0965, 0.8282], ["Al", 0.9091, 0.1327, 0.73], ["O", 0.3784, 0.8534, 0.699], ["Al", 0.822, 0.5694, 0.8763], ["O", 0.8024, 0.8399, 0.8061], ["Si", 0.927, 0.5944, 0.6796], ["O", 0.1696, 0.656, 0.9144], ["O", 0.328, 0.1836, 0.9633], ["O", 0.6493, 0.3429, 0.6524], ["O", 0.1781, 0.3389, 0.9634], ["O", 0.6543, 0.3427, 0.964], ["Al", 0.0572, 0.1982, 0.837], ["Si", 0.8658, 0.2139, 0.9275], ["Si", 0.1773, 0.7813, 0.8245], ["O", 0.5073, 0.0274, 0.6545], ["O", 0.5016, 0.4866, 0.6524], ["Si", 0.7818, 0.0081, 0.675], ["O", 0.1826, 0.6638, 0.8016], ["Si", 0.1836, 0.6406, 0.7657], ["O", 0.1551, 0.034, 0.9129], ["O", 0.2796, 0.9466, 0.8138], ["O", 0.9523, 0.5261, 0.8727], ["Si", 0.359, 0.6961, 0.6906], ["O", 0.5265, 0.2062, 0.9121], ["O", 0.2478, 0.3018, 0.7008], ["O", 0.1732, 0.8584, 0.6531], ["O", 0.7138, 0.498, 0.9131], ["O", 0.7468, 0.2919, 0.8096], ["O", 0.1268, 0.0984, 0.8138], ["O", 0.5151, 0.1294, 0.7134], ["O", 0.8422, 0.6494, 0.656], ["Si", 0.4702, 0.6478, 0.7468], ["O", 0.8034, 0.3216, 0.9204], ["Si", 0.1618, 0.6633, 0.9495], ["O", 0.9934, 0.9753, 0.9636], ["Al", 0.0783, 0.915, 0.6757], ["O", 0.1451, 0.8114, 0.961], ["O", 0.5934, 0.0981, 0.8582], ["Si", 0.5137, 0.0102, 0.6907], ["O", 0.5243, 0.5329, 0.7536], ["O", 0.8267, 0.238, 0.7498], ["O", 0.1586, 0.0119, 0.7104], ["O", 0.31, 0.6009, 0.759], ["O", 0.0065, 0.992, 0.6523], ["Al", 0.8162, 0.1992, 0.7899], ["Al", 0.1537, 0.3862, 0.6885], ["O", 0.8458, 0.0019, 0.7609], ["Si", 0.7562, 0.6605, 0.9295], ["O", 0.3517, 0.204, 0.7442], ["Al", 0.9992, 0.3956, 0.8778], ["O", 0.666, 0.018, 0.698], ["O", 0.1928, 0.7776, 0.7488], ["O", 0.7977, 0.6573, 0.9641], ["O", 0.9033, 0.0413, 0.8556], ["O", 0.5153, 0.0084, 0.9621], ["O", 0.646, 0.8466, 0.862], ["O", 0.8503, 0.1759, 0.9627], ["O", 0.7591, 0.6839, 0.8622], ["O", 0.4814, 0.6836, 0.7111], ["Al", 0.0293, 0.0763, 0.7801], ["O", 0.8411, 0.2462, 0.8607], ["Si", 0.2548, 0.1586, 0.8911], ["Si", 0.6638, 0.3338, 0.9284], ["O", 0.378, 0.6082, 0.8845], ["O", 0.0916, 0.1766, 0.7463], ["O", 0.8954, 0.0199, 0.7001]]}, "structure_after_r2scan": {"lattice_angstrom": [[9.228, 5.328, 0.0], [-9.228, 5.328, 0.0], [0.0, 0.0, 44.432]], "sites_fractional": [["Si", 0.0023, 0.5035, 0.6179], ["Si", 0.1709, 0.8368, 0.617], ["Si", 0.0043, 0.9981, 0.616], ["Si", 0.1671, 0.3362, 0.6161], ["Si", 0.3422, 0.6691, 0.6178], ["Si", 0.338, 0.1708, 0.6161], ["Si", 0.5011, 0.4995, 0.6158], ["Si", 0.6742, 0.8379, 0.617], ["Si", 0.5026, 0.0038, 0.6177], ["Si", 0.6679, 0.3341, 0.6154], ["Si", 0.8362, 0.6624, 0.618], ["Si", 0.8374, 0.1646, 0.6164], ["C", 0.1724, 0.6684, 0.6044], ["C", 0.3369, 0.0028, 0.6029], ["C", 0.1696, 0.1684, 0.603], ["C", 0.3365, 0.5021, 0.6024], ["C", 0.5055, 0.8375, 0.6036], ["C", 0.5026, 0.3349, 0.6009], ["C", 0.6706, 0.668, 0.6043], ["C", 0.8387, 0.0006, 0.6018], ["C", 0.6701, 0.1674, 0.6033], ["C", 0.8358, 0.4996, 0.6026], ["C", 0.0008, 0.8295, 0.6025], ["C", 0.9994, 0.3356, 0.603], ["Si", 0.1677, 0.6667, 0.5609], ["Si", 0.3339, 0.0005, 0.5603], ["Si", 0.1672, 0.1669, 0.5603], ["Si", 0.3339, 0.5004, 0.5601], ["Si", 0.5009, 0.8343, 0.5606], ["Si", 0.5, 0.3333, 0.5594], ["Si", 0.6678, 0.6671, 0.5607], ["Si", 0.8342, 0.9999, 0.5599], ["Si", 0.6671, 0.1666, 0.5604], ["Si", 0.8339, 0.5, 0.5601], ["Si", 0.9995, 0.8319, 0.5602], ["Si", 0.9992, 0.3338, 0.5604], ["C", 0.1667, 0.5, 0.5461], ["C", 0.3333, 0.8333, 0.5461], ["C", 0.1667, 1.0, 0.5461], ["C", 0.3333, 0.3333, 0.5461], ["C", 0.5, 0.6667, 0.5461], ["C", 0.5, 0.1667, 0.5461], ["C", 0.6667, 0.5, 0.5461], ["C", 0.8333, 0.8333, 0.5461], ["C", 0.6667, 1.0, 0.5461], ["C", 0.8333, 0.3333, 0.5461], ["C", 0.0, 0.6667, 0.5461], ["C", 0.0, 0.1667, 0.5461], ["Si", 0.1667, 0.5, 0.5034], ["Si", 0.3333, 0.8333, 0.5034], ["Si", 0.1667, 1.0, 0.5034], ["Si", 0.3333, 0.3333, 0.5034], ["Si", 0.5, 0.6667, 0.5034], ["Si", 0.5, 0.1667, 0.5034], ["Si", 0.6667, 0.5, 0.5034], ["Si", 0.8333, 0.8333, 0.5034], ["Si", 0.6667, 1.0, 0.5034], ["Si", 0.8333, 0.3333, 0.5034], ["Si", 0.0, 0.6667, 0.5034], ["Si", 0.0, 0.1667, 0.5034], ["C", 0.1667, 0.6667, 0.4892], ["C", 0.3333, 0.0, 0.4892], ["C", 0.1667, 0.1667, 0.4892], ["C", 0.3333, 0.5, 0.4892], ["C", 0.5, 0.8333, 0.4892], ["C", 0.5, 0.3333, 0.4892], ["C", 0.6667, 0.6667, 0.4892], ["C", 0.8333, 0.0, 0.4892], ["C", 0.6667, 0.1667, 0.4892], ["C", 0.8333, 0.5, 0.4892], ["C", 0.0, 0.8333, 0.4892], ["C", 0.0, 0.3333, 0.4892], ["Si", 0.1667, 0.6667, 0.4468], ["Si", 0.3333, 0.0, 0.4468], ["Si", 0.1667, 0.1667, 0.4468], ["Si", 0.3333, 0.5, 0.4468], ["Si", 0.5, 0.8333, 0.4468], ["Si", 0.5, 0.3333, 0.4468], ["Si", 0.6667, 0.6667, 0.4468], ["Si", 0.8333, 0.0, 0.4468], ["Si", 0.6667, 0.1667, 0.4468], ["Si", 0.8333, 0.5, 0.4468], ["Si", 0.0, 0.8333, 0.4468], ["Si", 0.0, 0.3333, 0.4468], ["C", 1.0, 0.5, 0.4327], ["C", 0.1667, 0.8333, 0.4327], ["C", 0.0, 0.0, 0.4327], ["C", 0.1667, 0.3333, 0.4327], ["C", 0.3333, 0.6667, 0.4327], ["C", 0.3333, 0.1667, 0.4327], ["C", 0.5, 0.5, 0.4327], ["C", 0.6667, 0.8333, 0.4327], ["C", 0.5, 1.0, 0.4327], ["C", 0.6667, 0.3333, 0.4327], ["C", 0.8333, 0.6667, 0.4327], ["C", 0.8333, 0.1667, 0.4327], ["Si", 1.0, 0.5, 0.3901], ["Si", 0.1667, 0.8333, 0.3901], ["Si", 0.0, 0.0, 0.3901], ["Si", 0.1667, 0.3333, 0.3901], ["Si", 0.3333, 0.6667, 0.3901], ["Si", 0.3333, 0.1667, 0.3901], ["Si", 0.5, 0.5, 0.3901], ["Si", 0.6667, 0.8333, 0.3901], ["Si", 0.5, 1.0, 0.3901], ["Si", 0.6667, 0.3333, 0.3901], ["Si", 0.8333, 0.6667, 0.3901], ["Si", 0.8333, 0.1667, 0.3901], ["C", 0.1667, 0.6667, 0.3759], ["C", 0.3333, 0.0, 0.3759], ["C", 0.1667, 0.1667, 0.3759], ["C", 0.3333, 0.5, 0.3759], ["C", 0.5, 0.8333, 0.3759], ["C", 0.5, 0.3333, 0.3759], ["C", 0.6667, 0.6667, 0.3759], ["C", 0.8333, 0.0, 0.3759], ["C", 0.6667, 0.1667, 0.3759], ["C", 0.8333, 0.5, 0.3759], ["C", 0.0, 0.8333, 0.3759], ["C", 0.0, 0.3333, 0.3759], ["H", 0.1667, 0.6667, 0.3518], ["H", 0.3333, 0.0, 0.3518], ["H", 0.1667, 0.1667, 0.3518], ["H", 0.3333, 0.5, 0.3518], ["H", 0.5, 0.8333, 0.3518], ["H", 0.5, 0.3333, 0.3518], ["H", 0.6667, 0.6667, 0.3518], ["H", 0.8333, 0.0, 0.3518], ["H", 0.6667, 0.1667, 0.3518], ["H", 0.8333, 0.5, 0.3518], ["H", 0.0, 0.8333, 0.3518], ["H", 0.0, 0.3333, 0.3518], ["Si", 0.9975, 0.4994, 0.0012], ["Si", 0.1608, 0.83, 0.0012], ["Si", 0.9959, 0.9948, 0.9993], ["Si", 0.1651, 0.3323, 0.9995], ["Si", 0.3303, 0.6674, 0.0016], ["Si", 0.3293, 0.1661, 0.9995], ["Si", 0.4953, 0.4972, 0.9995], ["Si", 0.6601, 0.8334, 0.9986], ["Si", 0.5004, 0.9991, 0.9984], ["Si", 0.6603, 0.3306, 0.0006], ["Si", 0.8232, 0.6628, 0.0013], ["Si", 0.8345, 0.166, 0.9998], ["C", 0.163, 0.6663, 0.0153], ["C", 0.3307, 0.998, 0.0122], ["C", 0.1616, 0.1633, 0.014], ["C", 0.3308, 0.5004, 0.0141], ["C", 0.4966, 0.8332, 0.0144], ["C", 0.4965, 0.3316, 0.0147], ["C", 0.6602, 0.6663, 0.0138], ["C", 0.8305, 0.9978, 0.0132], ["C", 0.6662, 0.1661, 0.0133], ["C", 0.8291, 0.4979, 0.0137], ["C", 0.9947, 0.8283, 0.0142], ["C", 0.9985, 0.3332, 0.0137], ["Si", 0.1661, 0.6668, 0.0574], ["Si", 0.333, 0.9996, 0.056], ["Si", 0.1655, 0.166, 0.0563], ["Si", 0.3333, 0.5001, 0.0565], ["Si", 0.4998, 0.8334, 0.0566], ["Si", 0.4991, 0.333, 0.0567], ["Si", 0.6648, 0.6666, 0.0564], ["Si", 0.8329, 0.9995, 0.0561], ["Si", 0.6665, 0.1662, 0.0562], ["Si", 0.8325, 0.4995, 0.0567], ["Si", 0.9992, 0.8325, 0.0568], ["Si", 0.9999, 0.333, 0.0565], ["C", 0.1667, 0.5, 0.0707], ["C", 0.3333, 0.8333, 0.0707], ["C", 0.1667, 1.0, 0.0707], ["C", 0.3333, 0.3333, 0.0707], ["C", 0.5, 0.6667, 0.0707], ["C", 0.5, 0.1667, 0.0707], ["C", 0.6667, 0.5, 0.0707], ["C", 0.8333, 0.8333, 0.0707], ["C", 0.6667, 1.0, 0.0707], ["C", 0.8333, 0.3333, 0.0707], ["C", 0.0, 0.6667, 0.0707], ["C", 0.0, 0.1667, 0.0707], ["Si", 0.1667, 0.5, 0.1133], ["Si", 0.3333, 0.8333, 0.1133], ["Si", 0.1667, 1.0, 0.1133], ["Si", 0.3333, 0.3333, 0.1133], ["Si", 0.5, 0.6667, 0.1133], ["Si", 0.5, 0.1667, 0.1133], ["Si", 0.6667, 0.5, 0.1133], ["Si", 0.8333, 0.8333, 0.1133], ["Si", 0.6667, 1.0, 0.1133], ["Si", 0.8333, 0.3333, 0.1133], ["Si", 0.0, 0.6667, 0.1133], ["Si", 0.0, 0.1667, 0.1133], ["C", 0.1667, 0.6667, 0.1275], ["C", 0.3333, 0.0, 0.1275], ["C", 0.1667, 0.1667, 0.1275], ["C", 0.3333, 0.5, 0.1275], ["C", 0.5, 0.8333, 0.1275], ["C", 0.5, 0.3333, 0.1275], ["C", 0.6667, 0.6667, 0.1275], ["C", 0.8333, 0.0, 0.1275], ["C", 0.6667, 0.1667, 0.1275], ["C", 0.8333, 0.5, 0.1275], ["C", 0.0, 0.8333, 0.1275], ["C", 0.0, 0.3333, 0.1275], ["Si", 0.1667, 0.6667, 0.17], ["Si", 0.3333, 0.0, 0.17], ["Si", 0.1667, 0.1667, 0.17], ["Si", 0.3333, 0.5, 0.17], ["Si", 0.5, 0.8333, 0.17], ["Si", 0.5, 0.3333, 0.17], ["Si", 0.6667, 0.6667, 0.17], ["Si", 0.8333, 0.0, 0.17], ["Si", 0.6667, 0.1667, 0.17], ["Si", 0.8333, 0.5, 0.17], ["Si", 0.0, 0.8333, 0.17], ["Si", 0.0, 0.3333, 0.17], ["C", 1.0, 0.5, 0.1841], ["C", 0.1667, 0.8333, 0.1841], ["C", 0.0, 0.0, 0.1841], ["C", 0.1667, 0.3333, 0.1841], ["C", 0.3333, 0.6667, 0.1841], ["C", 0.3333, 0.1667, 0.1841], ["C", 0.5, 0.5, 0.1841], ["C", 0.6667, 0.8333, 0.1841], ["C", 0.5, 1.0, 0.1841], ["C", 0.6667, 0.3333, 0.1841], ["C", 0.8333, 0.6667, 0.1841], ["C", 0.8333, 0.1667, 0.1841], ["Si", 1.0, 0.5, 0.2267], ["Si", 0.1667, 0.8333, 0.2267], ["Si", 0.0, 0.0, 0.2267], ["Si", 0.1667, 0.3333, 0.2267], ["Si", 0.3333, 0.6667, 0.2267], ["Si", 0.3333, 0.1667, 0.2267], ["Si", 0.5, 0.5, 0.2267], ["Si", 0.6667, 0.8333, 0.2267], ["Si", 0.5, 1.0, 0.2267], ["Si", 0.6667, 0.3333, 0.2267], ["Si", 0.8333, 0.6667, 0.2267], ["Si", 0.8333, 0.1667, 0.2267], ["C", 0.1667, 0.6667, 0.2409], ["C", 0.3333, 0.0, 0.2409], ["C", 0.1667, 0.1667, 0.2409], ["C", 0.3333, 0.5, 0.2409], ["C", 0.5, 0.8333, 0.2409], ["C", 0.5, 0.3333, 0.2409], ["C", 0.6667, 0.6667, 0.2409], ["C", 0.8333, 0.0, 0.2409], ["C", 0.6667, 0.1667, 0.2409], ["C", 0.8333, 0.5, 0.2409], ["C", 0.0, 0.8333, 0.2409], ["C", 0.0, 0.3333, 0.2409], ["H", 0.1667, 0.6667, 0.2649], ["H", 0.3333, 0.0, 0.2649], ["H", 0.1667, 0.1667, 0.2649], ["H", 0.3333, 0.5, 0.2649], ["H", 0.5, 0.8333, 0.2649], ["H", 0.5, 0.3333, 0.2649], ["H", 0.6667, 0.6667, 0.2649], ["H", 0.8333, 0.0, 0.2649], ["H", 0.6667, 0.1667, 0.2649], ["H", 0.8333, 0.5, 0.2649], ["H", 0.0, 0.8333, 0.2649], ["H", 0.0, 0.3333, 0.2649], ["O", 0.9756, 0.1872, 0.8015], ["O", 0.5757, 0.768, 0.7668], ["Al", 0.307, 0.7135, 0.8882], ["Al", 0.0911, 0.8339, 0.7347], ["O", 0.0084, 0.2799, 0.9084], ["O", 0.0296, 0.8902, 0.7667], ["O", 0.6271, 0.4953, 0.8062], ["O", 0.4209, 0.2436, 0.8202], ["Si", 0.7123, 0.887, 0.784], ["Al", 0.291, 0.401, 0.873], ["O", 0.5288, 0.3579, 0.7014], ["O", 0.9848, 0.2912, 0.709], ["O", 0.9112, 0.7337, 0.9142], ["O", 0.0077, 0.7333, 0.8229], ["O", 0.4771, 0.4687, 0.8566], ["Si", 0.5428, 0.3905, 0.834], ["O", 0.0176, 0.5195, 0.9641], ["O", 0.6938, 0.8556, 0.654], ["Si", 0.7022, 0.2406, 0.8441], ["O", 0.6327, 0.6772, 0.9154], ["Al", 0.4646, 0.0432, 0.8881], ["O", 0.4504, 0.8819, 0.9049], ["Al", 0.5678, 0.6483, 0.8782], ["O", 0.3292, 0.0688, 0.8707], ["O", 0.6462, 0.8383, 0.9622], ["O", 0.8368, 0.143, 0.6531], ["Si", 0.923, 0.377, 0.7297], ["O", 0.6857, 0.9995, 0.8023], ["O", 0.2018, 0.199, 0.8624], ["O", 0.995, 0.5186, 0.6553], ["O", 0.1265, 0.3703, 0.8543], ["O", 0.6515, 0.3559, 0.855], ["O", 0.811, 0.6166, 0.7654], ["Si", 0.5066, 0.3416, 0.6657], ["O", 0.0266, 0.4807, 0.7558], ["Si", 0.6458, 0.4904, 0.7696], ["O", 0.1575, 0.3484, 0.6513], ["Si", 0.2105, 0.1625, 0.7242], ["Al", 0.7339, 0.0251, 0.8701], ["O", 0.3217, 0.3051, 0.9078], ["Al", 0.3273, 0.3293, 0.9481], ["O", 0.3728, 0.6766, 0.654], ["Si", 0.5063, 0.2492, 0.7287], ["O", 0.3106, 0.6792, 0.9645], ["O", 0.3636, 0.1936, 0.6533], ["O", 0.6234, 0.3396, 0.7549], ["Al", 0.9168, 0.7472, 0.7916], ["O", 0.2037, 0.5483, 0.6994], ["Al", 0.8009, 0.8375, 0.8465], ["O", 0.737, 0.0394, 0.912], ["O", 0.4837, 0.4812, 0.9628], ["O", 0.2389, 0.7483, 0.8564], ["Al", 0.5782, 0.9173, 0.9374], ["O", 0.8645, 0.4579, 0.7069], ["O", 0.0004, 0.7353, 0.7], ["Al", 0.0459, 0.8817, 0.9379], ["Al", 0.2764, 0.0778, 0.8286], ["Al", 0.9066, 0.1165, 0.7301], ["O", 0.3788, 0.8389, 0.6991], ["Al", 0.8554, 0.5962, 0.8822], ["O", 0.7992, 0.822, 0.8061], ["Si", 0.9228, 0.5813, 0.6792], ["O", 0.1687, 0.6532, 0.9147], ["O", 0.3271, 0.1775, 0.9632], ["O", 0.6501, 0.3402, 0.6523], ["O", 0.1802, 0.3362, 0.9633], ["O", 0.6527, 0.3341, 0.9639], ["Al", 0.0518, 0.1783, 0.8373], ["Si", 0.8623, 0.2002, 0.9276], ["Si", 0.1779, 0.7643, 0.8242], ["O", 0.5046, 0.018, 0.6545], ["O", 0.5006, 0.4806, 0.6526], ["Si", 0.7806, 0.0001, 0.6747], ["O", 0.1827, 0.6477, 0.8011], ["Si", 0.1811, 0.6228, 0.7652], ["O", 0.1431, 0.0105, 0.9115], ["O", 0.2788, 0.9304, 0.8141], ["O", 0.9484, 0.5122, 0.8735], ["Si", 0.3576, 0.6815, 0.6902], ["O", 0.5206, 0.1898, 0.9125], ["O", 0.2423, 0.2856, 0.7011], ["O", 0.1701, 0.8492, 0.6532], ["O", 0.7086, 0.4834, 0.914], ["O", 0.7417, 0.2712, 0.8096], ["O", 0.1167, 0.073, 0.8147], ["O", 0.5081, 0.1137, 0.7132], ["O", 0.8432, 0.6438, 0.6558], ["Si", 0.4676, 0.629, 0.7464], ["O", 0.7969, 0.3048, 0.9203], ["Si", 0.1605, 0.6565, 0.9498], ["O", 0.9925, 0.9678, 0.9633], ["Al", 0.0711, 0.9011, 0.6755], ["O", 0.1415, 0.8033, 0.9611], ["O", 0.5881, 0.0743, 0.8584], ["Si", 0.5109, 0.9969, 0.6904], ["O", 0.521, 0.5142, 0.7538], ["O", 0.8244, 0.2208, 0.7498], ["O", 0.1538, 0.9959, 0.7105], ["O", 0.3073, 0.5824, 0.7586], ["O", 0.0065, 0.9859, 0.6524], ["Al", 0.8119, 0.18, 0.79], ["Al", 0.151, 0.3721, 0.6884], ["O", 0.8429, 0.9839, 0.7608], ["Si", 0.7446, 0.6404, 0.9308], ["O", 0.3482, 0.1895, 0.7442], ["Al", 0.9921, 0.3785, 0.877], ["O", 0.6646, 0.0083, 0.6979], ["O", 0.1883, 0.7585, 0.7481], ["O", 0.8024, 0.6568, 0.9644], ["O", 0.8976, 0.0238, 0.8562], ["O", 0.5148, 0.0004, 0.962], ["O", 0.6405, 0.8277, 0.862], ["O", 0.8507, 0.1682, 0.9629], ["O", 0.7622, 0.6715, 0.8626], ["O", 0.4783, 0.6651, 0.7108], ["Al", 0.0247, 0.0565, 0.7805], ["O", 0.8347, 0.2288, 0.8606], ["Si", 0.2506, 0.1405, 0.8915], ["Si", 0.6588, 0.3184, 0.9285], ["O", 0.3731, 0.5898, 0.885], ["O", 0.0877, 0.1586, 0.7468], ["O", 0.8914, 0.0059, 0.6999]]}, "definitions": "The barrier for holes is the channel's valence edge less the insulator's, and that for electrons is the insulator's conduction edge less the channel's. By our own rule, the glass's valence edge passes over one filled level for every 20 anions, which in oxides usually puts it 0.2 to 0.7 eV under the highest, and with nitrogen can put it further. Its conduction edge passes over up to as many empty levels that are spread over fewer than ten atoms.", "run_times": ["r²SCAN and HSE06 on the channel's crystal (8 atoms): 8 s on 16 vCPUs (Intel Xeon).", "melt, quench and vibrations of the glass with PET-MAD, 6 runs (121 atoms): 1,973 to 2,787 s each on 4 vCPUs (AMD EPYC).", "r²SCAN relaxation of the glass in the DFT code, 6 runs (121 atoms): 88 to 274 s each on 16 vCPUs (AMD EPYC).", "levels of the glass in the DFT code, once with HSE06 and twice with dielectric-dependent PBE0, 6 runs (121 atoms): 221 to 248 s each on 16 vCPUs (AMD EPYC).", "melt and quench of the insulator on the channel with PET-MAD, 10 runs (290 atoms): 1,175 to 1,760 s each on 16 vCPUs (AMD EPYC).", "r²SCAN relaxation of the stack in the DFT code, 10 runs (386 atoms): 161 to 604 s each on 16 vCPUs (AMD EPYC, Intel Xeon)."]}